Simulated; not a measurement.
{"property": "formation energy and charge levels of a defect in a 2D semiconductor or insulator", "host": "monolayer HfS₂ (1T)", "formula": "HfS2", "defect": "a vacancy on a site of S beside a vacancy on a site of S across the layer", "symbol": "v_S–v_S(across)", "series": ["Atoms on a site of S, beside a vacancy on a site of S across the layer, in monolayer HfS₂, with what is put in changing", "Monolayers with a vacancy on the site of an anion beside a vacancy on the site of an anion across the layer, with the host changing"], "method": "Plane-wave PAW DFT in our DFT code, on a free-standing monolayer that repeats only in its plane, with no symmetry and no vibrations. r²SCAN+rVV10 made 71 rough relaxations in a cell of 36 sites at one k-point, from different sites, remade bonds, random moves and net spins, and from the lowest neutral shapes among 120 relaxations in the learned potential PET-MAD and in another. r²SCAN+rVV10 relaxed the lowest few at each charge in the main cell of 108 sites at Γ, and HSE06, which has no dispersion here, relaxed the lowest few of those, and each charge's shape at the next. r²SCAN+rVV10 also tried HSE06's lowest. rev-vdW-DF2 relaxed only r²SCAN+rVV10's lowest, or failing that HSE06's. Each of these three functionals has its own lattice, which is held. Forces were brought under 0.025 eV/Å. The charges from −2 to +2 were tried. The screened hybrid is a single point on HSE06's structure. It is r²SCAN with a share of exact exchange that follows the sheet's calculated screening, from 10% at short range to 100% at long range. Spin–orbit coupling is only in the values that name it, which are single points with any moment along the normal. Each listed charge's lowest state in the main cell was tested by our DFT code's search for lower electronic states. A charged cell is corrected to a lone defect by our own form of the dielectric-slab correction (after Komsa and others, Phys. Rev. X 4, 031044), with r²SCAN+rVV10's static polarisabilities and the far atoms' potentials.", "lab_check_and_known_error": "This kind missed its lab check for levels, sites and ionisation energies, and passed it for the type of doping. The levels were measured by tunnelling in Mo and W dichalcogenides on substrates, while these sheets are free, and are themselves uncertain by 0.1 to 0.35 eV. With spin–orbit shifts added, HSE06's one-electron levels missed 21 measured depths by 0.30 eV on average (14% of the gap, against a mark of 10%), mostly by being shallower, and ordered 87% of clearly different pairs rightly. Its charge transition levels missed 12 by 0.29 eV (15%), the screened hybrid's by 0.27 (14%), and both ordered only 55% rightly. HSE06 had the measured type of doping in 24 of 26 cases, and the site, shape or spin in 10 of 14, some of them measured on thicker crystals, and two hosts' ionisation energies missed by 3% on average. Before doubtful measurements were set aside those were 25 of 29, 10 of 15 and, for three hosts, 6%. No formation energy was checked against a measurement. In r²SCAN+rVV10, and mostly in Mo and W dichalcogenides, a cell about twice as large moved formation energies and levels by 0.02 eV on average (under 1% of the mean energy or gap), though a shallow carrier's can move by 0.2. In that functional VASP repeated 49 formation energies to 0.02 eV on average (0.7% of their mean size), and 99 levels to under 0.01 eV (0.3% of the gap). In 59 cases from across this kind, a search with three times the starts found an HSE06 state that was over 0.1 eV lower (4% of a typical gap) at 10 of 195 charges, by up to 0.85 eV, though at none in a Mo or W dichalcogenide.", "definitions": "A defect counts as named while its guests stay near their sites and no other atom leaves its own by most of a bond. Other defects of the same atoms, such as swaps, weren't searched in full. Charge transition levels are thermodynamic, between the lowest shapes and spins found at each charge, and include the weakly screened energy of charging a sheet in vacuum. Of the band gaps, only the screened hybrid's and G₀W₀'s have that energy too, so a level just beyond another method's edge (a negative depth) can be inside a free sheet's gap. The screened hybrid's depths can be a few tenths of an eV too large, as its gap is mostly wider than G₀W₀'s and lacks spin–orbit coupling. A substrate or a dielectric would narrow the gap, and make donors and acceptors shallower. A carrier spreads over the cell if its mean weight on the outer half of the atoms is over 60% of that on all. A charge that is only such a carrier isn't counted, and a method that doesn't hold a charge has no value for its levels. A defect that is positive at mid-gap acts as a donor, and one that is negative as an acceptor, while a neutral one may still be a deep trap. There two charges are given where a level lies within 0.1 eV, and a neutral defect's spread carrier counts as given up. The screening length is 2π times the in-plane polarisability. One-electron levels are Kohn–Sham eigenvalues above that method's valence band, aligned by the far atoms with no charge correction. They're among the ten bands on either side of the last filled one, less those that spread over the cell. Without spin or spin–orbit coupling each holds two electrons. HSE06's solid reservoirs have r²SCAN+rVV10's cells, which are scaled to its own minimum unless they hold layers, chains or molecules. In a limit that is rich in one of the host's elements, the monolayer sets the other's, and no further compound is considered. A method in which the monolayer is unstable against its elements has no such limits. Heights count from the bent sheet, and nearest atoms are in Å from the defect's middle, with z along the normal. Moments are Hirshfeld's. A small v is a vacancy.", "notes": ["v_S–v_S(across)(0) has another spin within 0.05 eV in HSE06, so its spin is undecided.", "At the charge -1, r²SCAN+rVV10 didn't hold a further electron at the defect.", "At the charge -2, r²SCAN+rVV10 didn't hold a further electron at the defect.", "The charge +3 wasn't tried, and may be stable too."], "host_values": {"lattice_constants_Å": {"HSE06": [3.649], "r²SCAN+rVV10": [3.633], "rev-vdW-DF2": [3.629]}, "bonds_in_HSE06_Å": {"Hf–S": [2.55]}, "band_gap_eV": {"HSE06": 2.18, "screened hybrid": 3.05, "r²SCAN+rVV10": 1.63, "rev-vdW-DF2": 1.22, "r²SCAN+rVV10 with spin–orbit coupling": 1.56, "G₀W₀ from r²SCAN, on HSE06's structure": 3.04}, "valence_band_from_the_vacuum_eV": {"HSE06": -7.06, "screened hybrid": -7.5, "r²SCAN+rVV10": -6.71, "rev-vdW-DF2": -6.52, "r²SCAN+rVV10 with spin–orbit coupling": -6.64}, "static_screening_length_in_r²SCAN+rVV10_Å": 101.8, "carriers_trapped_by_the_perfect_sheet": {"about": "In the same cells and methods, the sheet with no defect was searched for a pair of holes or of electrons that traps itself, from joined atoms and broken bonds, and in HSE06 for a single carrier, from a few distortions. A positive depth means that they are lower trapped than in the band, and a negative one that the state is metastable. No barrier to trapping was calculated, and none of this was checked against a measurement.", "states": [{"carriers": "two holes", "structure_in_HSE06": "Of the host's atoms, these have drawn together: S–S from 3.65 to 2.09 Å. Of the host's atoms, these have drawn apart: Hf–S from 2.55 to 3.66 Å (×2). The sheet bends by 0.2 Å across the cell.", "transition": "(+2/0)", "above_the_valence_band_eV": {"HSE06": -0.27, "screened hybrid": 0.06, "r²SCAN+rVV10": -0.7}}]}, "formation_energy_eV_per_formula_unit": {"HSE06": -5.32, "r²SCAN+rVV10": -5.21, "rev-vdW-DF2": -4.72}}, "formation_energy_when_neutral_eV": {"caution": "Some of these results are doubtful; see the notes after them.", "from α-S": {"HSE06": 8.13, "r²SCAN+rVV10": 8.07, "rev-vdW-DF2": 7.15}, "Hf-rich": {"HSE06": 2.81, "r²SCAN+rVV10": 2.86, "rev-vdW-DF2": 2.44}, "S-rich": {"HSE06": 8.13, "r²SCAN+rVV10": 8.07, "rev-vdW-DF2": 7.15}, "notes_on_the_results": {"caution": ["A carrier spreads over the cell, so this value depends on the cell's size. In r²SCAN+rVV10 it moves by +0.22 eV from Γ to the zone's boundary."]}}, "energy_to_part_it_into_its_two_neutral_defects_eV": {"HSE06": -0.07, "r²SCAN+rVV10": -0.25, "rev-vdW-DF2": -0.56}, "charge_with_the_Fermi_level_at_mid_gap": {"HSE06": "+2", "screened hybrid": "+2", "r²SCAN+rVV10": "+2", "rev-vdW-DF2": "+2 or +1"}, "charges_stable_within_the_gap": {"HSE06": [2, 1, 0], "screened hybrid": [2, 1, 0]}, "charge_transition_levels": [{"transition": "(+2/+1)", "caution": "Some of these results are doubtful; see the notes after them.", "from_the_vacuum_eV": {"HSE06": -5.49, "screened hybrid": -5.49, "r²SCAN+rVV10": -5.65, "rev-vdW-DF2": -5.87, "r²SCAN+rVV10 with spin–orbit coupling": -5.65}, "above_the_valence_band_eV": {"HSE06": 1.57, "screened hybrid": 2.01, "r²SCAN+rVV10": 1.06, "rev-vdW-DF2": 0.65, "r²SCAN+rVV10 with spin–orbit coupling": 0.99}, "below_the_conduction_band_eV": {"HSE06": 0.61, "screened hybrid": 1.05, "r²SCAN+rVV10": 0.57, "rev-vdW-DF2": 0.57, "r²SCAN+rVV10 with spin–orbit coupling": 0.57}, "notes_on_the_results": {"caution": ["A carrier spreads over the cell, so this is a shallow, band-like level whose depth is mostly set by the cell's size, above all in the screened hybrid. In r²SCAN+rVV10 it moves by +0.06 eV from Γ to the zone's boundary."]}}, {"transition": "(+1/0)", "caution": "Some of these results are doubtful; see the notes after them.", "from_the_vacuum_eV": {"HSE06": -5.14, "screened hybrid": -5.12, "r²SCAN+rVV10": -5.31, "rev-vdW-DF2": -5.51, "r²SCAN+rVV10 with spin–orbit coupling": -5.3}, "above_the_valence_band_eV": {"HSE06": 1.91, "screened hybrid": 2.38, "r²SCAN+rVV10": 1.4, "rev-vdW-DF2": 1.0, "r²SCAN+rVV10 with spin–orbit coupling": 1.34}, "below_the_conduction_band_eV": {"HSE06": 0.27, "screened hybrid": 0.68, "r²SCAN+rVV10": 0.23, "rev-vdW-DF2": 0.22, "r²SCAN+rVV10 with spin–orbit coupling": 0.23}, "notes_on_the_results": {"caution": ["A carrier spreads over the cell, so this is a shallow, band-like level whose depth is mostly set by the cell's size, above all in the screened hybrid. In r²SCAN+rVV10 it moves by +0.03 eV from Γ to the zone's boundary."]}}], "agreement_of_the_methods": "HSE06, r²SCAN+rVV10 and rev-vdW-DF2 agree on the sign of the formation energy from the elements, and span 0.98 eV, or 12% of the largest. HSE06, screened hybrid, r²SCAN+rVV10 and rev-vdW-DF2 agree on its charge at mid-gap, though a level lies close to there. From the vacuum, the 4 functionals' (+2/+1) levels span 0.38 eV, or 17% of HSE06's gap. From the vacuum, the 4 functionals' (+1/0) levels span 0.39 eV, or 18% of HSE06's gap.", "states": [{"charge": 2, "method": "HSE06", "net_spin_μB": 0, "structure": "A site of S is empty, and around it Hf–Hf is 3.87 and 3.90 (×2) Å, against 3.65 Å in the perfect sheet. A site of S is empty, and around it Hf–Hf is 3.85 (×2) and 3.87 Å, against 3.65 Å in the perfect sheet. The two sites are 3.55 Å apart.", "one_electron_levels_in_the_gap_eV": {"HSE06": ["1.36: filled, 73% on Hf, 27% on S"], "r²SCAN+rVV10 with spin–orbit coupling": ["1.01 (×2): filled"]}, "charge_correction_eV": 1.88, "nearest_atoms": ["Hf 0.98 1.67 -0.01", "Hf -0.96 -1.68 0.00", "Hf 2.89 -1.67 0.29", "Hf -2.91 1.68 -0.30", "S -2.64 -0.54 -1.46", "S -0.86 2.56 -1.47", "S 2.66 0.55 1.46", "S 0.85 -2.58 1.48", "S 4.47 -0.57 -1.31", "S 2.72 -3.59 -1.30", "S -4.47 0.57 1.31", "S -2.73 3.59 1.30", "S -2.72 -2.57 1.42", "S 0.86 3.64 1.40", "S 2.73 2.57 -1.43", "S -0.86 -3.66 -1.41"], "next_states_found": [{"higher_by_eV": {"HSE06": 0.24}, "net_spin_μB": 2, "structure": "A site of S is empty, and around it Hf–Hf is 4.05 (×2) and 4.20 Å, against 3.65 Å in the perfect sheet. A site of S is empty, and around it Hf–Hf is 4.04 (×2) and 4.20 Å, against 3.65 Å in the perfect sheet. The two sites are 3.55 Å apart."}]}, {"charge": 1, "method": "HSE06", "net_spin_μB": 1, "structure": "A site of S is empty, and around it Hf–Hf is 3.87 Å, against 3.65 Å in the perfect sheet. A site of S is empty, and around it Hf–Hf is 3.88 Å, against 3.65 Å in the perfect sheet. The two sites are 3.55 Å apart.", "largest_moments_μB": ["Hf 0.08"], "electrons_spread_over_the_cell": 1, "one_electron_levels_in_the_gap_eV": {"HSE06": ["1.30: up, filled, 73% on Hf, 27% on S", "1.32: down, filled, 73% on Hf, 27% on S"], "r²SCAN+rVV10 with spin–orbit coupling": ["0.99 (×2): filled"]}, "charge_correction_eV": 0.51, "nearest_atoms": ["Hf -0.97 -1.68 0.00", "Hf 0.97 1.68 0.00", "Hf -2.89 1.67 -0.27", "Hf 2.90 -1.67 0.28", "S -2.66 -0.54 -1.45", "S -0.86 2.57 -1.45", "S 0.86 -2.57 1.46", "S 2.66 0.54 1.46", "S 2.73 -3.59 -1.31", "S 4.48 -0.57 -1.32", "S -2.73 3.60 1.32", "S -4.48 0.56 1.32", "S 2.72 2.57 -1.42", "S -0.87 -3.65 -1.42", "S -2.73 -2.58 1.42", "S 0.87 3.65 1.42"], "next_states_found": [{"higher_by_eV": {"HSE06": 0.19}, "net_spin_μB": 3, "structure": "A site of S is empty, and around it Hf–Hf is 4.04 (×2) and 4.22 Å, against 3.65 Å in the perfect sheet. A site of S is empty, and around it Hf–Hf is 4.04 (×2) and 4.22 Å, against 3.65 Å in the perfect sheet. The two sites are 3.55 Å apart."}]}, {"charge": 0, "method": "HSE06", "net_spin_μB": 2, "structure": "A site of S is empty, and around it Hf–Hf is 3.88 Å, against 3.65 Å in the perfect sheet. A site of S is empty, and around it Hf–Hf is 3.87 (×2) and 3.89 Å, against 3.65 Å in the perfect sheet. The two sites are 3.55 Å apart.", "largest_moments_μB": ["Hf 0.11", "Hf 0.06", "Hf 0.06", "Hf 0.05", "Hf 0.05", "Hf 0.05", "Hf 0.05"], "electrons_spread_over_the_cell": 2, "one_electron_levels_in_the_gap_eV": {"HSE06": ["1.29: up, filled, 73% on Hf, 27% on S", "1.31: down, filled, 73% on Hf, 27% on S"], "r²SCAN+rVV10 with spin–orbit coupling": ["0.97 (×2): filled"]}, "nearest_atoms": ["Hf 0.98 1.68 0.00", "Hf -0.97 -1.69 0.00", "Hf 2.89 -1.67 0.26", "Hf -2.89 1.67 -0.26", "S -0.86 2.57 -1.45", "S -2.66 -0.54 -1.45", "S 0.86 -2.58 1.45", "S 2.66 0.54 1.46", "S 2.73 -3.60 -1.33", "S 4.48 -0.56 -1.33", "S -2.73 3.60 1.33", "S -4.49 0.57 1.33", "S 0.87 3.65 1.43", "S -2.72 -2.57 1.43", "S 2.73 2.57 -1.43", "S -0.87 -3.65 -1.43"], "next_states_found": [{"higher_by_eV": {"HSE06": 0.02}, "net_spin_μB": 0, "structure": "A site of S is empty, and around it Hf–Hf is 3.90 (×2) and 3.91 Å, against 3.65 Å in the perfect sheet. A site of S is empty, and around it Hf–Hf is 3.85 (×2) and 3.89 Å, against 3.65 Å in the perfect sheet. The two sites are 3.55 Å apart."}, {"higher_by_eV": {"HSE06": 0.2}, "net_spin_μB": 4, "structure": "A site of S is empty, and around it Hf–Hf is 4.04 (×2) and 4.21 Å, against 3.65 Å in the perfect sheet. A site of S is empty, and around it Hf–Hf is 4.04 (×2) and 4.21 Å, against 3.65 Å in the perfect sheet. The two sites are 3.55 Å apart."}]}], "lowest_neutral_shapes_of_the_search": [{"method": "r²SCAN+rVV10, roughly, in the small cell", "above_the_lowest_eV": 0.0, "net_spin_μB": 0, "structure": "A site of S is empty, and around it Hf–Hf is 3.97, 3.99 and 4.10 Å, against 3.63 Å in the perfect sheet. A site of S is empty, and around it Hf–Hf is 3.92 (×2) and 4.10 Å, against 3.63 Å in the perfect sheet. The two sites are 3.56 Å apart."}, {"method": "r²SCAN+rVV10, roughly, in the small cell", "above_the_lowest_eV": 0.02, "net_spin_μB": 2, "structure": "A site of S is empty, and around it Hf–Hf is 3.64 and 3.71 (×2) Å, against 3.63 Å in the perfect sheet. A site of S is empty, and around it Hf–Hf is 3.64, 3.68 and 3.70 Å, against 3.63 Å in the perfect sheet. The two sites are 3.56 Å apart."}], "run_times": ["r²SCAN+rVV10 single point in our DFT code (36 atoms): 14 s on 4 vCPUs (AMD EPYC).", "r²SCAN+rVV10 rough relaxations of the search, up to eight in turn, in our DFT code, 20 runs (34 atoms): 30 to 975 s each on 4 vCPUs (AMD EPYC).", "relaxations with a learned potential, and not DFT (34 atoms): 9 s on one shared H100.", "relaxations with the learned potential PET-MAD, and not DFT (34 atoms): 63 s on 16 vCPUs (AMD EPYC).", "r²SCAN+rVV10 single point in our DFT code, 5 runs (106 to 108 atoms): 43 to 294 s each on 16 vCPUs (AMD EPYC, AMD EPYC 9755).", "r²SCAN+rVV10 relaxation in our DFT code, 14 runs (106 atoms): 85 to 679 s each on 16 vCPUs (AMD EPYC, AMD EPYC 9755, Intel Xeon).", "HSE06 single point in our DFT code (108 atoms): 17 s on one H200.", "HSE06 relaxation in our DFT code, 8 runs (106 atoms): 11 to 26 s each on one H200.", "r²SCAN+rVV10 search for a lower electronic state in our DFT code, 8 runs (106 atoms): 195 to 1,865 s each on 16 vCPUs (AMD EPYC, Intel Xeon).", "HSE06 search for a lower electronic state in our DFT code, 4 runs (106 atoms): 53 to 163 s each on one H200.", "screened hybrid single point in our DFT code (108 atoms): 38 s on one H200.", "screened hybrid single point with a search for a lower electronic state in our DFT code, 3 runs (106 atoms): 44 to 164 s each on one H200.", "rev-vdW-DF2 single point in our DFT code (108 atoms): 30 s on 16 vCPUs (AMD EPYC).", "rev-vdW-DF2 relaxation with a search for a lower electronic state in our DFT code, 3 runs (106 atoms): 220 to 341 s each on 16 vCPUs (AMD EPYC, AMD EPYC 9755, Intel Xeon).", "r²SCAN+rVV10 spin–orbit single point in our DFT code (108 atoms): 22 s on one H100.", "r²SCAN+rVV10 spin–orbit single point with a search for a lower electronic state in our DFT code (106 atoms): 113 s on one H100.", "r²SCAN+rVV10 spin–orbit single point with a search for a lower electronic state in our DFT code, 2 runs (106 atoms): 73 to 78 s each on one H200.", "HSE06 search for a lower electronic state in our DFT code (106 atoms): 152 s on one H100."]}